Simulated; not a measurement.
{"conductor": "Ta (bcc)", "space_group": "Im-3m (229)", "shape": "a free-standing (100) film", "atoms_in_the_bare_cut's_repeat": "Ta18", "nominal_thickness_nm_at_r²SCAN's_lattice": 2.98, "series": ["The (100) films of Ta (bcc)", "Conductors' bare films of about 3 nm in thickness"], "about": "The ballistic conductance counts the channels that are open along the current, with the atoms at rest. It's the most that this perfect periodic structure could pass, with ideal contacts, and isn't a resistivity: a real line conducts far less once it's longer than a mean free path, and roughness can scatter its surface's states most.", "method": "Plane-wave PAW DFT in VASP, in r²SCAN, PBEsol, RPBE and PBEsol+SOC, at 450 eV, with the datasets Ta_pv, about 15 Å of vacuum and no dipole correction. The structure is r²SCAN's, and in PBEsol and RPBE it's scaled evenly to that method's own bulk volume, without being relaxed again. PBEsol+SOC adds spin–orbit coupling to PBEsol's converged potential, without further self-consistency. The self-consistent run, which gives the work function, has a Gaussian smearing of 0.06 eV, and k-points that span 60 Å or more. In its fixed potential we took the bands and their slopes at 105 k-points in r²SCAN. Our own script then continued each level linearly across its cell of that mesh, found the chemical potential at 300 K, and averaged the number of open channels over the electrons' energies. The bulk's values are calculated likewise, along the same direction. The nominal thickness is that of a layer that holds the conductor's atoms at the bulk's mean volume for an atom. The excess energy is at 0 K, over as much of the bulk crystal as its atoms make. 1 fΩ m² is 10⁻¹⁵ Ω m², and one quantum is 77.5 µS.", "structure_found_by": "It's a flat cut through the crystal. It keeps r²SCAN's bulk lattice along its plane, in the shortest repeat. PBEsol relaxed all its atoms, both as cut and from a shaken start with no symmetry. The shaken one ended no lower, to within 7 meV, so r²SCAN then relaxed the other. Longer repeats and other packings weren't searched, so it needn't be the lowest form, and a real film might reconstruct or break up. r²SCAN's relaxation has 0.1 eV of smearing, and k-points that span 40 Å or more. With those it also tried a start with parallel moments and one with mixed signs. No moment of 0.1 μB stayed that lowers the cell by 3 meV, so the final runs start with no spin.", "tests": "Our sums gave free electrons' exact conductance within 1% in one, two and three dimensions, but they can miscount at a node or a small gap, usually upwards, unless the mesh there is very fine. Several metals' bulk conductances are within about 1% of those that a second code, our DFT code, gave by another method, and CoSi's and CuAl2's within 3%. A finer mesh moved most tested bulks' by at most about 1%. In seven films, of Cu, Ru, Mo, NiAl, MoP, CoSi and NbAs, a cutoff of 600 eV, 5 Å more vacuum, denser k-points or a finer mesh for the bands moved r²SCAN's conductance by at most 1.1%, its excess energy by 0.4% and its work function by 0.03 eV (0.7%). ", "lab_check": "The conductance hasn't been checked against measurements. The work functions missed our check, on 24 clean faces of ten elements, in films of 1.5 nm or more, against Derry, Kern and Worth's recommended values (as arXiv:1902.07811 quotes them). On average r²SCAN's were 0.28 eV (5.9%) off, PBEsol's 0.20 eV (4.2%) and RPBE's 0.41 eV (8.7%), mostly too low, where our mark was 5%. Their changes between faces were 38 to 43% off, against a mark of 35%, though about 89% had the right sign.", "results": {"r²SCAN": {"ballistic_conductance_along": {"[001]": {"in_quanta_of_2e2_over_h_per_nm_of_width": 52.0, "per_area_of_the_cross_section_per_fOhm_m2": 1.35, "the_bulk's_per_fOhm_m2": 1.76, "over_the_bulk's": 0.769, "quanta_with_the_chemical_potential_shifted_by_eV": {"-0.2": 61.7, "-0.1": 56.8, "+0.1": 47.6, "+0.2": 43.8}, "conductivity_over_the_bulk's_if_all_states_had_one_lifetime": 0.666}, "[011]": {"in_quanta_of_2e2_over_h_per_nm_of_width": 49.5, "per_area_of_the_cross_section_per_fOhm_m2": 1.29, "the_bulk's_per_fOhm_m2": 1.7, "over_the_bulk's": 0.757, "quanta_with_the_chemical_potential_shifted_by_eV": {"-0.2": 58.6, "-0.1": 54.0, "+0.1": 45.3, "+0.2": 42.0}, "conductivity_over_the_bulk's_if_all_states_had_one_lifetime": 0.666}}, "density_of_states_at_the_chemical_potential_per_eV_and_atom_of_the_conductor": 1.05, "the_bulk's_density_of_states": 1.22, "work_function_eV": 3.78, "excess_energy_eV_per_atom": 0.201, "excess_energy_per_nominal_surface_J_m2": 2.64}, "PBEsol": {"lengths_scaled_by": 0.992, "ballistic_conductance_along": {"[001]": {"in_quanta_of_2e2_over_h_per_nm_of_width": 52.8, "per_area_of_the_cross_section_per_fOhm_m2": 1.38, "the_bulk's_per_fOhm_m2": 1.85, "over_the_bulk's": 0.749, "quanta_with_the_chemical_potential_shifted_by_eV": {"-0.2": 63.8, "-0.1": 58.8, "+0.1": 48.7, "+0.2": 45.5}, "conductivity_over_the_bulk's_if_all_states_had_one_lifetime": 0.646}, "[011]": {"in_quanta_of_2e2_over_h_per_nm_of_width": 49.7, "per_area_of_the_cross_section_per_fOhm_m2": 1.3, "the_bulk's_per_fOhm_m2": 1.79, "over_the_bulk's": 0.728, "quanta_with_the_chemical_potential_shifted_by_eV": {"-0.2": 59.6, "-0.1": 55.1, "+0.1": 46.5, "+0.2": 43.8}, "conductivity_over_the_bulk's_if_all_states_had_one_lifetime": 0.646}}, "density_of_states_at_the_chemical_potential_per_eV_and_atom_of_the_conductor": 1.04, "the_bulk's_density_of_states": 1.26, "work_function_eV": 3.9, "excess_energy_eV_per_atom": 0.206, "excess_energy_per_nominal_surface_J_m2": 2.75}, "RPBE": {"lengths_scaled_by": 1.0092, "ballistic_conductance_along": {"[001]": {"in_quanta_of_2e2_over_h_per_nm_of_width": 51.5, "per_area_of_the_cross_section_per_fOhm_m2": 1.33, "the_bulk's_per_fOhm_m2": 1.74, "over_the_bulk's": 0.762, "quanta_with_the_chemical_potential_shifted_by_eV": {"-0.2": 61.6, "-0.1": 56.9, "+0.1": 47.0, "+0.2": 43.3}, "conductivity_over_the_bulk's_if_all_states_had_one_lifetime": 0.659}, "[011]": {"in_quanta_of_2e2_over_h_per_nm_of_width": 49.2, "per_area_of_the_cross_section_per_fOhm_m2": 1.27, "the_bulk's_per_fOhm_m2": 1.68, "over_the_bulk's": 0.753, "quanta_with_the_chemical_potential_shifted_by_eV": {"-0.2": 57.7, "-0.1": 53.7, "+0.1": 45.0, "+0.2": 41.7}, "conductivity_over_the_bulk's_if_all_states_had_one_lifetime": 0.659}}, "density_of_states_at_the_chemical_potential_per_eV_and_atom_of_the_conductor": 1.13, "the_bulk's_density_of_states": 1.33, "work_function_eV": 3.65, "excess_energy_eV_per_atom": 0.179, "excess_energy_per_nominal_surface_J_m2": 2.32}, "PBEsol+SOC": {"lengths_scaled_by": 0.992, "ballistic_conductance_along": {"[001]": {"in_quanta_of_2e2_over_h_per_nm_of_width": 53.1, "per_area_of_the_cross_section_per_fOhm_m2": 1.39, "the_bulk's_per_fOhm_m2": 1.86, "over_the_bulk's": 0.747, "quanta_with_the_chemical_potential_shifted_by_eV": {"-0.2": 63.0, "-0.1": 58.7, "+0.1": 48.4, "+0.2": 45.4}, "conductivity_over_the_bulk's_if_all_states_had_one_lifetime": 0.633}, "[011]": {"in_quanta_of_2e2_over_h_per_nm_of_width": 49.9, "per_area_of_the_cross_section_per_fOhm_m2": 1.31, "the_bulk's_per_fOhm_m2": 1.8, "over_the_bulk's": 0.725, "quanta_with_the_chemical_potential_shifted_by_eV": {"-0.2": 58.6, "-0.1": 54.9, "+0.1": 46.1, "+0.2": 43.6}, "conductivity_over_the_bulk's_if_all_states_had_one_lifetime": 0.633}}, "density_of_states_at_the_chemical_potential_per_eV_and_atom_of_the_conductor": 1.09, "the_bulk's_density_of_states": 1.3}}, "agreement_on_the_conductance_per_area": {"[001]": {"range_across_methods_as_percent_of_their_mean": 5, "it_is": "below the bulk's in every method"}, "[011]": {"range_across_methods_as_percent_of_their_mean": 3, "it_is": "below the bulk's in every method"}}, "inside_the_film": {"about": "In r²SCAN. The shares of the conductance along [001] weigh each state by its projections on the atoms' spheres, which favour d orbitals.", "layers": 18, "spacings_of_the_top_layers_in_the_bulk_and_here_A": [[1.654, 1.433], [1.654, 1.648], [1.654, 1.703]], "percent_of_the_conductance_by_layer_from_the_top": [["Ta", 4.2], ["Ta", 3.5], ["Ta", 4.5], ["Ta", 6.0], ["Ta", 6.3], ["Ta", 6.4], ["Ta", 6.5], ["Ta", 6.3], ["Ta", 6.3], ["Ta", 6.3], ["Ta", 6.3], ["Ta", 6.5], ["Ta", 6.4], ["Ta", 6.3], ["Ta", 6.0], ["Ta", 4.5], ["Ta", 3.5], ["Ta", 4.2]], "surface_states": {"about": "States with over three quarters of their weight within 5 Å of the outermost atoms. We haven't tested which of them are topological.", "percent_of_the_conductance": 2, "percent_of_the_atoms_that_lie_there": 44}}, "structure_in_r²SCAN": {"repeat_A": [[3.3087, 0.0, 0.0], [0.0, 3.3087, 0.0]], "currents'_directions": {"[001]": [1.0, 0.0, 0.0], "[011]": [0.707, -0.707, 0.0]}, "atoms_A": [["Ta", 1.654, 1.654, 7.691], ["Ta", 0.0, 0.0, 9.124], ["Ta", 1.654, 1.654, 10.772], ["Ta", 0.0, 0.0, 12.475], ["Ta", 1.654, 1.654, 14.107], ["Ta", 0.0, 0.0, 15.766], ["Ta", 1.654, 1.654, 17.434], ["Ta", 0.0, 0.0, 19.075], ["Ta", 1.654, 1.654, 20.721], ["Ta", 0.0, 0.0, 22.379], ["Ta", 1.654, 1.654, 24.025], ["Ta", 0.0, 0.0, 25.666], ["Ta", 1.654, 1.654, 27.334], ["Ta", 0.0, 0.0, 28.993], ["Ta", 1.654, 1.654, 30.625], ["Ta", 0.0, 0.0, 32.328], ["Ta", 1.654, 1.654, 33.976], ["Ta", 0.0, 0.0, 35.409]]}, "run_times": ["r²SCAN relaxation of a bulk crystal, in VASP, 2 runs (1 atoms): 11 to 31 s each on 16 vCPUs (AMD EPYC, Intel Xeon).", "r²SCAN bands of a bulk crystal, in VASP (1 atoms): 319 s on 16 vCPUs (Intel Xeon).", "PBEsol relaxation of a bulk crystal, in VASP, 2 runs (1 atoms): 5 to 12 s each on 16 vCPUs (AMD EPYC, Intel Xeon).", "PBEsol bands of a bulk crystal, in VASP (1 atoms): 77 s on 16 vCPUs (AMD EPYC).", "RPBE relaxation of a bulk crystal, in VASP, 2 runs (1 atoms): 8 to 14 s each on 16 vCPUs (AMD EPYC).", "RPBE bands of a bulk crystal, in VASP (1 atoms): 88 s on 16 vCPUs (AMD EPYC).", "PBEsol bands with spin–orbit coupling of a bulk crystal, in VASP (1 atoms): 309 s on 16 vCPUs (Intel Xeon).", "PBEsol relaxation of a film, in VASP, 2 runs (18 atoms): 888 to 5,988 s each on 16 vCPUs (AMD EPYC, Intel Xeon).", "r²SCAN relaxation of a film, in VASP (18 atoms): 4,941 s on 16 vCPUs (AMD EPYC).", "r²SCAN single point of a film, in VASP, 2 runs (18 atoms): 3,725 to 5,563 s each on 16 vCPUs (AMD EPYC).", "r²SCAN bands of a film, in VASP (18 atoms): 2,462 s on 16 vCPUs (AMD EPYC).", "r²SCAN single point of a bulk crystal, in VASP (1 atoms): 56 s on 16 vCPUs (AMD EPYC).", "PBEsol bands of a film, in VASP (18 atoms): 1,513 s on 16 vCPUs (AMD EPYC).", "PBEsol single point of a bulk crystal, in VASP (1 atoms): 28 s on 16 vCPUs (Intel Xeon).", "RPBE bands of a film, in VASP (18 atoms): 1,442 s on 16 vCPUs (AMD EPYC).", "RPBE single point of a bulk crystal, in VASP (1 atoms): 21 s on 16 vCPUs (AMD EPYC).", "PBEsol bands with spin–orbit coupling of a film, in VASP (18 atoms): 5,348 s on 16 vCPUs (AMD EPYC)."]}